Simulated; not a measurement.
{"title": "A matched pair for the selective deposition of Ru: Ru(tmm)(CO)₃, with no inhibitor, on Ru(0001) and on fluorinated Al₂O₃", "precursor": "Ru(tmm)(CO)₃ [tricarbonyl(trimethylenemethane)ruthenium]", "co-reactant": "H₂ [hydrogen]", "series": ["Selective deposition: each precursor, with no inhibitor, on two surfaces. The first is bare Ru(0001), and the second is amorphous Al₂O₃ with 7.2 F per nm²", "Selective deposition: Ru(tmm)(CO)₃ [tricarbonyl(trimethylenemethane)ruthenium], with no inhibitor, on two surfaces. The first is bare Ru(0001), and the second is each member in turn"], "method": "Plane-wave PAW DFT, on periodic slabs. Learned potentials quenched any glass and proposed the poses and paths, and r²SCAN+rVV10 refined the lowest, so it gives the structures, bond lengths and charges. The other functionals' energies are single points on those structures, with hybrids only where the slab has a gap. A lower pose or path may exist, and only a few sorts of first reaction were searched.", "known_errors": "Such calculations failed our test of whether they predict a measured selectivity. A kinetic rule, which we fixed beforehand, turned their energies into a call of growth on one surface, on the other, or with no selectivity. It was right for 22 of 50 published cases (44%), where always saying “no selectivity” is right for 25. Of the 25 selective cases it got 6 and had 3 backwards, and it called 9 of the other 25 selective. Where all the functionals agreed it was right for 19 of 38. On 24 further cases it got 11, as does that same guess. This tests the slabs, the energies and that rule together, and says nothing of any one energy's accuracy. The simpler comparisons of rates that are given here weren't tested themselves, and neither they nor the methods' agreement should be read as a forecast of whether or where a film grows. Each surface is one small, ideal patch, which is taken to stay as it is. A rate is that of the most reactive site that was found, however scarce, so a face with few such sites can seem as reactive as one with many. Steps, grain boundaries, dirt, later reactions, the precursor's decomposition in the gas and the growth of nuclei are left out, so a ratio of first steps' rates isn't a film's selectivity. This method's transition states missed our check against measurements: r²SCAN+rVV10 put 18 of 19, mostly of small molecules on silicon and metals, lower against the gas than experiments do, and was off by 0.38 eV on average (76% of their mean size, or 3.7 decades in a rate at 250 °C), and rev-vdW-DF2 by 0.30 eV (59%). A second check judged r²SCAN+rVV10's mean errors by pass marks that we fixed beforehand. Its measurements are mostly of small molecules, and its desorptions mostly of weakly bound ones, near 200 K. The 55 free-energy barriers to desorption from metals were 22% off, mostly too high, which passes, but is no better than guessing one value for all (rev-vdW-DF2 was 30% off, mostly too low, and misses). Without Au and Ag r²SCAN+rVV10's error is 32%, which would miss. The 31 on bare oxides and graphite were 18% off, which passes (rev-vdW-DF2 was 29% off, and misses). The 20 prefactors of desorption were 1.5 decades off, mostly too high, which only just passes, but is no better than guessing one value for all. The 16 free-energy barriers to a first reaction on metals were 26% off, mostly too low, which misses (rev-vdW-DF2 was 26% off, mostly too low, and misses). The 14 free-energy barriers to a layer's decomposition on metals were 51% off, mostly too high, which misses, and is no better than guessing one value for all (rev-vdW-DF2 was 50% off, and misses). The worst was four times too high, in a perfect layer that left its fragments no free site, and 3 more layers gave no value. The 10 chances that a precursor reacts at a collision were 4.2 decades off, too high in 8, which misses, and is no better than guessing one value for all (rev-vdW-DF2 was 4.0 decades off, too high in 8, and misses). About half of those references are our estimates from the dose that saturates a face, whereas the calculation is for its best site. The 12 chances that H₂ or CH₄ reacts at a collision with a metal were 1.6 decades off, too high in 12, which passes (rev-vdW-DF2 was 1.0 decades off, too high in 10, and passes). The 43 full layers' densities were 27% off, which misses. On metals the outcome was right for 42 of 43 molecules that react on heating, and 18 of 27 that leave whole, which misses. Another 5 of its slowest cases hadn't ended. No rate was checked for a precursor of Mo, Ru or Hf, on a native oxide, or for any precursor on a layer. The fluorinated Al₂O₃ slab isn't in its lowest form. The values here count from the slab as it was prepared, unless they say otherwise.", "definitions": "Energies are electronic ones, in eV, with no zero-point term. A binding energy, a top and a reaction energy count from the surface and the molecule apart, and are negative where they lie lower. A reaction's top is its highest saddle, or what stands in for one, and its products may lie higher still. Its barrier is that top above the whole molecule's bound state, as it's given. No barrier was searched between that state and the gas or a path's start, so the desorption barrier is taken as the binding's size. A reaction's values are those of the site where its path was followed, and its product may lie lower at another. A table of the fastest reaction's rates takes each method's own fastest at each temperature. A star marks what is bound to the surface, and ·H a molecule or ligand that has taken up a hydrogen.", "rates": {"about": "Rates are by transition-state theory, from each named method's energies on r²SCAN+rVV10's structures, with a value for each temperature. The spread is the range of the methods' logarithms. rev-vdW-DF2 and optB88-vdW are close kin, so their agreement shows little. Gases are ideal, with their translation, rigid rotation, symmetry number and spin. Calculated vibrations are r²SCAN+rVV10's harmonic ones, of the whole molecule and of the surface's light atoms that it engages. A small imaginary one counts as real, and any under 50 cm⁻¹ is raised to that. Estimated vibrations come from a rule of ours, which turns a gas's rigid motions into soft vibrations and is fitted to calculated ones, so their prefactors are only typical ones. On 919 calculated states, most of them outside that fit, it misses the free energy's thermal part by 12% on average (about 13-fold in a rate at 280 °C), and by far more with bulky ligands, so it's shifted to match a like calculated state where there is one. Every site is taken to cover 0.2 nm², to match the calculated one, to ignore its neighbours and to trap each molecule that strikes it while it's empty. Desorption follows from that by detailed balance. “At once” marks a constant over kT/h, about 10¹³ s⁻¹, where this theory fails and no spread is given. A reaction's rate is how fast an unreacted site is converted for good, if that were its only reaction. A product can fall back until its by-product leaves, or until a further step uses it up, which is assumed to take a second. Only the time that a site spends unreacted is counted, so a rate can exceed that step's. An H atom that splits off an arriving molecule on a metal is assumed not to return. The rate includes the wait for a molecule, so it can't exceed the collisions, and methods that all reach that limit may still differ on the barrier. Tunnelling, other conformers and a weakly bound molecule's free gliding are left out, so the spread isn't the whole error. These are single steps on an ideal face, and not rates of growth.", "celsius": [150, 250, 350], "pressures_Pa": {"precursor": 10, "co-reactant": 100}}, "surfaces": {"Ru(0001)": {"is": "bare Ru(0001)", "work_function_eV": {"r²SCAN+rVV10": 5.15}}, "fluorinated Al₂O₃": {"is": "amorphous Al₂O₃ with 7.2 F per nm²", "note": "This is one patch of 1.1 nm² of one glass, whose sites differ from each other and from other patches'.", "slab's_band_edges_from_the_vacuum_eV": {"r²SCAN+rVV10": {"highest_filled": -8.38, "lowest_empty": -3.87}, "HSE06-D3(BJ)": {"highest_filled": -9.28, "lowest_empty": -3.71}}}}, "precursor_on_the_clean_surfaces": {"Ru(0001)": {"cell": "1.01 nm², 64 atoms before the gas, 3×3 k-points and 540 eV", "doubts": ["Some of these results are doubtful; see the notes after them."], "whole_molecule": {"held_by": "10 bonds between its C and the face's Ru, 3 bonds between its Ru and the face's Ru and 1 bond between its O and the face's Ru", "shortest_distances_Å": {"its C to the face's Ru": 2.0, "its Ru to the face's Ru": 2.66, "its O to the face's Ru": 2.19}, "its_most_stretched_bond": "Ru–C, by 61%", "bader_charge_of_the_bound_molecule_e": -1.39, "binding_energy_eV": {"r²SCAN+rVV10": -4.17, "rev-vdW-DF2": -3.54, "optB88-vdW": -3.2, "spread": "0.97 eV (23%)"}, "vibrations": "calculated", "desorption": {"log10_prefactor_per_second_at_250_C": 18.9, "log10_rate_constant_per_second": {"r²SCAN+rVV10": [-32.3, -22.5, -15.8], "rev-vdW-DF2": [-24.7, -16.3, -10.7], "optB88-vdW": [-20.7, -13.1, -8.0], "spread": [11.6, 9.4, 7.8]}}}, "fastest_reaction_by_r²SCAN+rVV10_at_250_C": {"equation": "Ru(tmm)(CO)₃ → C₇H₅O₃Ru* + H*, by C–H scission", "doubts": ["Its top is the highest structure on the lowest way through all that DFT's search calculated, and may be no true saddle.", "Some of these results are doubtful; see the notes after them."], "sort": "scission of one of its C–H bonds", "lengths_at_its_top_Å": {"C–H, parting": 1.57}, "bader_charge_of_the_gas's_atoms_at_its_end_e": -1.74, "barrier_eV": {"r²SCAN+rVV10": 0.26, "rev-vdW-DF2": 0.26, "optB88-vdW": 0.31, "spread": "0.05 eV (19%)"}, "top_eV": {"r²SCAN+rVV10": -3.91, "rev-vdW-DF2": -3.27, "optB88-vdW": -2.89, "spread": "1.02 eV (26%)"}, "reaction_energy_eV": {"r²SCAN+rVV10": -4.55, "rev-vdW-DF2": -3.88, "optB88-vdW": -3.49, "spread": "1.06 eV (23%)"}, "vibrations": "calculated", "log10_prefactor_per_second_at_250_C": 13.1, "notes_on_the_results": {"doubts": ["An approximate top stands in for its transition state, so its rate is rough."]}}, "log10_rate_of_the_fastest_reaction_per_site_per_second": {"r²SCAN+rVV10": [4.2, 4.2, 4.1], "rev-vdW-DF2": [4.2, 4.2, 4.1], "optB88-vdW": [4.2, 4.2, 4.1], "spread": [0.0, 0.0, 0.0]}, "other_reactions": [{"equation": "Ru(tmm)(CO)₃ → Ru(tmm)(CO)₂* + CO*", "doubts": ["Some of these results are doubtful; see the notes after them."], "r²SCAN+rVV10": {"top_eV": -3.94, "reaction_energy_eV": -4.26}, "notes_on_the_results": {"doubts": ["At 250 °C its product mostly falls back.", "Its top has no imaginary vibration among the atoms that were moved, so it's very flat, or needs more of the face to move.", "Its reaction energy is that of a lower form of the product, to which no way was calculated."]}}], "notes_on_the_results": {"doubts": ["The bound molecule has a bond far longer than in the gas (Ru–C, by 61%), so it's only loosely called whole. Its binding, and the barriers that count from it, are those of a molecule that has already opened or partly come apart."]}}, "fluorinated Al₂O₃": {"cell": "1.11 nm², 103 atoms before the gas, 1×1 k-points and 570 eV", "whole_molecule": {"held_by": "1 bond between its O and the face's Al", "shortest_distances_Å": {"its O to the face's Al": 2.02}, "bader_charge_of_the_bound_molecule_e": 0.02, "binding_energy_eV": {"r²SCAN+rVV10": -1.11, "rev-vdW-DF2": -0.97, "optB88-vdW": -1.22, "HSE06-D3(BJ)": -1.12, "ωB97M-V": -1.06, "spread": "0.25 eV (23%)"}, "vibrations": "calculated", "desorption": {"log10_prefactor_per_second_at_250_C": 17.8, "log10_rate_constant_per_second": {"r²SCAN+rVV10": [5.9, 8.2, 9.7], "rev-vdW-DF2": [7.6, 9.6, 10.9], "optB88-vdW": [4.6, 7.2, 8.9], "HSE06-D3(BJ)": [5.8, 8.1, 9.6], "ωB97M-V": [6.6, 8.7, 10.2], "spread": [3.0, 2.4, 2.0]}}}, "fastest_reaction_by_r²SCAN+rVV10_at_250_C": {"equation": "Ru(tmm)(CO)₃ → Ru(tmm)(CO)₂* + CO", "sort": "loss of its CO to the gas", "lengths_at_its_top_Å": {"Ru–C, parting": 2.69, "Ru–F, forming": 2.67}, "barrier_eV": {"r²SCAN+rVV10": 1.6, "rev-vdW-DF2": 1.66, "optB88-vdW": 1.59, "HSE06-D3(BJ)": 1.74, "ωB97M-V": 1.55, "spread": "0.19 eV (12%)"}, "top_eV": {"r²SCAN+rVV10": 0.49, "rev-vdW-DF2": 0.69, "optB88-vdW": 0.38, "HSE06-D3(BJ)": 0.62, "ωB97M-V": 0.5, "spread": "0.31 eV (63%)"}, "reaction_energy_with_the_by_product_in_the_gas_eV": {"r²SCAN+rVV10": 0.47, "rev-vdW-DF2": 0.64, "optB88-vdW": 0.4, "HSE06-D3(BJ)": 0.51, "ωB97M-V": 0.34, "spread": "0.30 eV (64%)"}, "desorption_barrier_of_the_by_product_eV": {"r²SCAN+rVV10": 0.23, "rev-vdW-DF2": 0.15, "optB88-vdW": 0.22, "HSE06-D3(BJ)": 0.17, "ωB97M-V": 0.17, "spread": "0.08 eV (35%)"}, "vibrations": "calculated", "log10_prefactor_per_second_at_250_C": 13.0}, "log10_rate_of_the_fastest_reaction_per_site_per_second": {"r²SCAN+rVV10": [-7.5, -6.3, -5.4], "rev-vdW-DF2": [-9.9, -8.2, -7.0], "optB88-vdW": [-6.3, -5.2, -4.4], "HSE06-D3(BJ)": [-9.0, -7.5, -6.4], "ωB97M-V": [-7.6, -6.3, -5.4], "spread": [3.6, 3.0, 2.6]}}}, "co_reactant_on_the_clean_surface": {"Ru(0001)": {"cell": "1.01 nm², 64 atoms before the gas, 3×3 k-points and 510 eV", "doubts": ["Some of these results are doubtful; see the notes after them."], "whole_molecule": {"held_by": "2 bonds between its H and the face's Ru", "shortest_distances_Å": {"its H to the face's Ru": 1.7}, "its_most_stretched_bond": "H–H, by 28%", "bader_charge_of_the_bound_molecule_e": -0.07, "binding_energy_eV": {"r²SCAN+rVV10": -0.68, "rev-vdW-DF2": -0.51, "optB88-vdW": -0.43, "spread": "0.25 eV (37%)"}, "vibrations": "calculated", "desorption": {"log10_prefactor_per_second_at_250_C": 14.7, "log10_rate_constant_per_second": {"r²SCAN+rVV10": [7.1, 8.5, 9.5], "rev-vdW-DF2": [9.1, 10.2, 10.9], "optB88-vdW": [10.1, 11.0, 11.6], "spread": [3.0, 2.5, 2.1]}}}, "fastest_reaction_by_r²SCAN+rVV10_at_250_C": {"equation": "H₂ → H* + H*", "doubts": ["Some of these results are doubtful; see the notes after them."], "sort": "scission of its H–H bond", "lengths_at_its_top_Å": {"H–H, parting": 1.17}, "bader_charge_of_the_gas's_atoms_at_its_end_e": -0.56, "barrier_eV": {"r²SCAN+rVV10": 0.02, "rev-vdW-DF2": 0.03, "optB88-vdW": 0.04, "spread": "0.02 eV"}, "top_eV": {"r²SCAN+rVV10": -0.66, "rev-vdW-DF2": -0.48, "optB88-vdW": -0.38, "spread": "0.28 eV (42%)"}, "reaction_energy_eV": {"r²SCAN+rVV10": -1.38, "rev-vdW-DF2": -1.17, "optB88-vdW": -1.04, "spread": "0.34 eV (25%)"}, "vibrations": "calculated", "notes_on_the_results": {"doubts": ["By r²SCAN+rVV10 at 250 °C its H could return within a second, so its rate holds only if that H is carried off."]}}, "log10_rate_of_the_fastest_reaction_per_site_per_second": {"r²SCAN+rVV10": [6.3, 6.2, 6.2], "rev-vdW-DF2": [6.3, 6.2, 6.2], "optB88-vdW": [6.3, 6.2, 6.2], "spread": [0.0, 0.0, 0.0]}, "notes_on_the_results": {"doubts": ["The bound molecule has a bond far longer than in the gas (H–H, by 28%), so it's only loosely called whole."]}}}, "comparison": {"about": "These are calculated steps on ideal slabs, and no forecast of whether or where a film grows, even where the methods agree. A rule that we built on such steps called 22 of 50 published cases of selective deposition rightly (44%), where always saying “no selectivity” gets 25. What follows comes from the same states as the rates above. The precursor's uptake is how often an empty site gains it for at least a second. Where the bound molecule stays that long, every collision is assumed to count, less any that a calculated saddle before that state turns back. Otherwise it's the collisions times the chance of its likeliest reaction that leaves its central atom there. It has a range where a product can fall back or carry that atom off, or where the whole molecule, if it ignored its neighbours, would fill most sites but leaves within a second, as the further step that uses that state up takes a second or no time. Where r²SCAN+rVV10 has a by-product leave within that second, its calculated exit is the further step, and gives no range.", "log10_of_the_precursor's_uptake_on_Ru(0001)_over_that_on_fluorinated Al₂O₃": {"r²SCAN+rVV10": [11.7, 10.4, 9.5], "rev-vdW-DF2": [14.1, 12.4, 11.1], "optB88-vdW": [10.4, 9.3, 8.6], "spread": [3.7, 3.1, 2.5]}, "at_250_C": "By r²SCAN+rVV10, on Ru(0001) the precursor binds by 4.2 eV and stays, and is assumed to be taken up at every collision, which is an upper limit, as any barrier on its way in is left out. On Ru(0001) its bound state already has a bond far longer than in the gas, and so is partly reacted. On fluorinated Al₂O₃ the precursor is taken up by reacting (Ru(tmm)(CO)₃ → Ru(tmm)(CO)₂* + CO), at about 10^-6 s⁻¹. Its calculated uptake is at least tenfold faster on Ru(0001) by all 3 methods."}}